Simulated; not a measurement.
{"formula": "Ag2Au6Sb", "space_group": "Cmmm", "property": "electric field gradients and quadrupole couplings", "method": {"name": "r²SCAN", "program": "dft", "known_error": "These runs use's own PAW data, which differ from the ground state's."}, "notes": ["The gradients are for atoms at rest. Vzz is the tensor's principal value of largest size. A coupling is the size of eQVzz/h, for the isotope's tabulated quadrupole moment Q (Stone, IAEA, INDC(NDS)-0833, 2021). A site's number counts its element's sites in the structure's order.", "Spin–orbit coupling is left out, which can move the gradients at and beside Au and Sb. In our tests it moved some heavy elements' by next to nothing, and Bi's in Bi₂Se₃ by over half."], "caution": "Some of these results are doubtful; see the notes after them.", "values": {"sites": {"Ag": {"Vzz_1e21_V_per_m2": -2.3, "asymmetry": 0.77}, "Au1": {"Vzz_1e21_V_per_m2": 1.72, "asymmetry": 0.32, "Vzz_axis": "along a (towards a neighbouring Au)", "isotope": "197Au", "quadrupole_coupling_size_MHz": 22.7, "highest_NQR_line_MHz": 11.5}, "Au2": {"Vzz_1e21_V_per_m2": -3.43, "asymmetry": 0.1, "Vzz_axis": "towards a neighbouring Au", "isotope": "197Au", "quadrupole_coupling_size_MHz": 45.3, "highest_NQR_line_MHz": 22.7}, "Sb": {"Vzz_1e21_V_per_m2": 13.4, "asymmetry": 0.39, "isotope": "121Sb", "quadrupole_coupling_size_MHz": 176, "highest_NQR_line_MHz": 51.4}}}, "structure": {"cell": {"a": 8.119, "b": 14.407, "c": 2.897}, "sites": [["Ag", "4i", 0, 0.1851, 0], ["Au", "4g", 0.1661, 0, 0], ["Au", "8q", 0.1844, 0.3363, 0.5], ["Sb", "2c", 0.5, 0, 0.5]], "relaxed_in": "r²SCAN", "starting_structure": "a calculated one from the Alexandria database"}, "ground_state": {"method": "r²SCAN", "program": "dft", "energy_above_hull_meV_per_atom": 107, "magnetic_order": "none"}, "notes_on_the_results": {"notes": ["At Au2, a coarser mesh of k-points changes the gradient by 11%.", "By Löwdin's projections in the DFT code, Au1's d orbitals hold 9.77 electrons, and dxy + dx²−y² − (dxz + dyz)/2 − dz² is +0.02, with z along the axis of Vzz; Au2's d orbitals hold 9.76 electrons, and dxy + dx²−y² − (dxz + dyz)/2 − dz² is +0.06, with z along the axis of Vzz. These counts move charge from anions to cations, so they compare only between sites with like neighbours, and to about 0.03 electron. A positive imbalance makes Vzz more positive, but uneven p orbitals, which aren't counted, often outweigh it.", "The gradient at Au1 and Au2 is less sure than the known error says. Those of linear gold(I) were 11 to 38% too small, and those of square-planar gold(III) up to 1.9 mm/s off, most of all where the measured one is near zero.", "At Ag and Sb, a coarser mesh of k-points may change the gradient by up to a quarter, or by 0.04 × 10²¹ V/m² where it is small.", "The remaining notes are on the crystal's structure and ground state.", "The crystal's relaxation began in space group C2/m with 9 atoms in the primitive cell, and ended within 0.03 Å of the higher symmetry of space group Cmmm."]}, "run_times": {"this_property": ["r²SCAN single point with electric field gradients (9 atoms, 2,240 k-points): 99 s on 16 vCPUs (Intel Xeon).", "r²SCAN single point with electric field gradients on a coarser k-mesh as a check (9 atoms, 1,152 k-points): 34 s on 16 vCPUs (Intel Xeon).", "r²SCAN single point (9 atoms, 540 k-points): 29 s on 16 vCPUs (Intel Xeon).", "Together these used 43 vCPU-minutes."]}}